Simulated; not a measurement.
{"formula": "SrSnIrO6", "space_group": "P-31c", "property": "infrared spectrum", "method": {"name": "r²SCAN, from the harmonic vibrations at Γ and the Born charges, with those charges from Berry phases, and with the electronic permittivity in HSE06", "program": "dft", "known_error": "In our tests of r²SCAN on 200 measured infrared and Raman lines of 41 crystals, half of the frequencies were within 1.6% and nine in ten within 7%, soft ones worst, but no intensity was compared with a measurement; none of those tests was on a magnet."}, "notes": ["In our tests HSE06's electronic permittivity was 5% below the measured one in MnO, and 7 to 25% below PBEsol+U's in four oxides.", "By symmetry, the optical modes are 3A1g + 8Eg, seen in Raman spectra alone; 5A2u + 9Eu, seen in infrared spectra alone; and 4A1u + 5A2g, seen in neither.", "Only a few kinds of bond are examined in naming a mode's motion, so it may also stretch others.", "The magnetic order has less symmetry than the atoms, and the modes are averaged over its domains, so any splitting that it causes is left out.", "The lines are at their harmonic, transverse frequencies. Stability away from Γ wasn't calculated. Intensities are areas, averaged over directions and for a mole of the formula as it's written. A relative one has the largest as 100, and is null where symmetry forbids the line. Brackets give the direction of the field that is absorbed. Only the main shares of the kinetic energy are given.", "The values leave out spin–orbit coupling.", "The remaining notes are on the crystal's structure and ground state.", "The magnetic orders were compared without spin–orbit coupling, which is strong on Ir, and can change which is lowest.", "r²SCAN can choose the wrong magnetic order, or give one to a crystal that really has none."], "caution": "The crystal's structure or ground state is in some doubt; see the notes after the results.", "values": {"infrared_active_lines": 14, "strongest_line_cm-1": 498, "its_intensity_km_per_mol": 4530, "total_intensity_km_per_mol": 7753, "highest_polar_longitudinal_frequency_cm-1": 688, "lines": [{"frequency_cm-1": 58, "symmetry": "Eg", "relative_intensity": null, "raman_active": true, "kinetic_energy": "Ir 47%, Sn 30%, O 22%"}, {"frequency_cm-1": 80, "symmetry": "A2g", "relative_intensity": null, "raman_active": false, "kinetic_energy": "Ir 59%, O 24%, Sn 17%"}, {"frequency_cm-1": 110, "symmetry": "Eu (⊥ c)", "relative_intensity": 0, "raman_active": false, "kinetic_energy": "Sr 99%"}, {"frequency_cm-1": 114, "symmetry": "A2u (∥ c)", "relative_intensity": 0, "raman_active": false, "kinetic_energy": "Sn 38%, Ir 36%"}, {"frequency_cm-1": 115, "symmetry": "A2g", "relative_intensity": null, "raman_active": false, "kinetic_energy": "Sn 74%, Ir 21%"}, {"frequency_cm-1": 125, "symmetry": "Eu (⊥ c)", "relative_intensity": 4, "raman_active": false, "kinetic_energy": "Sr 81%"}, {"frequency_cm-1": 135, "symmetry": "A2u (∥ c)", "relative_intensity": 3, "raman_active": false, "kinetic_energy": "Sr 59%, Sn 28%"}, {"frequency_cm-1": 177, "symmetry": "A1u", "relative_intensity": null, "raman_active": false, "kinetic_energy": "Sr 99%"}, {"frequency_cm-1": 187, "symmetry": "Eu (⊥ c)", "relative_intensity": 4, "raman_active": false, "kinetic_energy": "O 85%"}, {"frequency_cm-1": 204, "symmetry": "Eg", "relative_intensity": null, "raman_active": true, "kinetic_energy": "O 79%, Sn 17%"}, {"frequency_cm-1": 246, "symmetry": "A2u (∥ c)", "relative_intensity": 0, "raman_active": false, "kinetic_energy": "O 76%"}, {"frequency_cm-1": 248, "symmetry": "Eu (⊥ c)", "relative_intensity": 15, "raman_active": false, "kinetic_energy": "Sn 51%, O 33%, Ir 15%"}, {"frequency_cm-1": 252, "symmetry": "Eg", "relative_intensity": null, "raman_active": true, "kinetic_energy": "Sn 47%, O 37%, Ir 16%"}, {"frequency_cm-1": 256, "symmetry": "A2g", "relative_intensity": null, "raman_active": false, "kinetic_energy": "O 90%"}, {"frequency_cm-1": 288, "symmetry": "A1u", "relative_intensity": null, "raman_active": false, "kinetic_energy": "O 100%"}, {"frequency_cm-1": 303, "symmetry": "Eu (⊥ c)", "relative_intensity": 13, "raman_active": false, "kinetic_energy": "O 74%, Ir 23%"}, {"frequency_cm-1": 304, "symmetry": "A1g", "relative_intensity": null, "raman_active": true, "kinetic_energy": "O 100%"}, {"frequency_cm-1": 310, "symmetry": "Eg", "relative_intensity": null, "raman_active": true, "kinetic_energy": "O 79%, Ir 20%"}, {"frequency_cm-1": 452, "symmetry": "Eu (⊥ c)", "relative_intensity": 0, "raman_active": false, "kinetic_energy": "O 99%"}, {"frequency_cm-1": 455, "symmetry": "Eg", "relative_intensity": null, "raman_active": true, "kinetic_energy": "O 100%"}, {"frequency_cm-1": 498, "symmetry": "Eu (⊥ c)", "relative_intensity": 100, "raman_active": false, "kinetic_energy": "O 88%", "motion": "stretches Ir–O"}, {"frequency_cm-1": 499, "symmetry": "A2u (∥ c)", "relative_intensity": 3, "raman_active": false, "kinetic_energy": "O 90%"}, {"frequency_cm-1": 503, "symmetry": "A2g", "relative_intensity": null, "raman_active": false, "kinetic_energy": "O 93%"}, {"frequency_cm-1": 506, "symmetry": "Eg", "relative_intensity": null, "raman_active": true, "kinetic_energy": "O 89%", "motion": "stretches Ir–O"}, {"frequency_cm-1": 556, "symmetry": "Eu (⊥ c)", "relative_intensity": 1, "raman_active": false, "kinetic_energy": "O 99%", "motion": "stretches Ir–O"}, {"frequency_cm-1": 567, "symmetry": "Eg", "relative_intensity": null, "raman_active": true, "kinetic_energy": "O 99%", "motion": "stretches Ir–O"}, {"frequency_cm-1": 597, "symmetry": "A1g", "relative_intensity": null, "raman_active": true, "kinetic_energy": "O 100%"}, {"frequency_cm-1": 598, "symmetry": "A1u", "relative_intensity": null, "raman_active": false, "kinetic_energy": "O 99%"}, {"frequency_cm-1": 604, "symmetry": "A2u (∥ c)", "relative_intensity": 20, "raman_active": false, "kinetic_energy": "O 87%", "motion": "stretches Ir–O"}, {"frequency_cm-1": 614, "symmetry": "Eu (⊥ c)", "relative_intensity": 6, "raman_active": false, "kinetic_energy": "O 95%"}, {"frequency_cm-1": 623, "symmetry": "Eg", "relative_intensity": null, "raman_active": true, "kinetic_energy": "O 95%", "motion": "stretches Ir–O"}, {"frequency_cm-1": 685, "symmetry": "A2g", "relative_intensity": null, "raman_active": false, "kinetic_energy": "O 87%", "motion": "stretches Ir–O"}, {"frequency_cm-1": 701, "symmetry": "A1u", "relative_intensity": null, "raman_active": false, "kinetic_energy": "O 100%", "motion": "stretches Ir–O"}, {"frequency_cm-1": 704, "symmetry": "A1g", "relative_intensity": null, "raman_active": true, "kinetic_energy": "O 100%", "motion": "stretches Ir–O"}]}, "structure": {"cell": {"a": 5.324, "c": 10.636}, "sites": [["Sr", "2b", 0, 0, 0], ["Sn", "2c", "1/3", "2/3", 0.25], ["Ir", "2d", "2/3", "1/3", 0.25], ["O", "12i", 0.0195, 0.3833, 0.6477]], "relaxed_in": "r²SCAN", "starting_structure": "a calculated one from the Alexandria database"}, "ground_state": {"method": "r²SCAN", "program": "dft", "energy_above_hull_meV_per_atom": 29, "magnetic_order": "antiferromagnetic", "kind_of_order_is_decided_in_this_method": false}, "notes_on_the_results": {"notes": ["The Born charges, as means over directions and each element's atoms, are 2.88 for Sr, 4.26 for Sn, 5.49 for Ir and −2.10 for O. A line's dipole needn't follow from the mean Born charges, since their principal values run from 2.51 to 3.62 for Sr, from 1.08 to 5.84 for Sn, from 3.82 to 6.33 for Ir and from −3.75 to −1.01 for O.", "The remaining notes are on the crystal's structure and ground state.", "The magnetic order is undecided, since the states that were compared may fill their orbitals differently.", "Without a U, the gap in r²SCAN of a compound with moments on an open d shell can be several times too narrow."]}, "run_times": {"this_property": ["r²SCAN finite-difference Γ-point phonons with their ground state (36 atoms, 54 k-points, spin-polarised): 28 min on 16 vCPUs (Intel Xeon).", "r²SCAN single point with Berry-phase polarisation, 28 runs (36 atoms, 112 k-points, spin-polarised): 54 s to 4.1 min each on 16 vCPUs, summing to 55 min.", "HSE06 single point (36 atoms, 16 k-points, spin-polarised): 60 s on 16 vCPUs (AMD EPYC).", "HSE06 DFPT permittivity and Born charges with their ground state (36 atoms, 16 k-points, further k-points of its own for the field's response, spin-polarised): 20 min on 32 vCPUs (Intel Xeon).", "Together these used 33 vCPU-hours."]}}